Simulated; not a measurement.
{"formula": "BaScReO6", "space_group": "P312", "property": "refractive index and optical absorption", "method": {"name": "r²SCAN by independent particles, moved to HSE06's gap, without excitons, local fields, phonons or spin–orbit coupling", "program": "dft", "known_error": "In our tests on 54 crystals with direct gaps over 1.2 eV, it missed the refractive index measured below the gap by 3% on average, while Abbe numbers were about a quarter too high, and absorption near the edge was often only half the measured."}, "notes": ["If p, d or f levels of Re form a band edge, spin–orbit coupling mixes them, which can brighten a weak or forbidden transition, though not one that parity forbids.", "The onsets share the error of HSE06's gap. In our tests on 25 oxides of early transition metals to which it gave 2 to 4 eV, HSE06 missed the measured gap, mostly an edge of absorption, by 0.4 eV on average, and was usually too wide.", "The remaining notes are on the crystal's structure and ground state.", "The gap in r²SCAN is typically 20 to 30% too narrow, by our tests."], "caution": "Some of these results are doubtful; see the notes after them.", "structure": {"cell": {"a": 5.344, "c": 5.622}, "sites": [["Ba", "1a", 0, 0, 0], ["Sc", "1d", "1/3", "2/3", 0.5], ["Re", "1f", "2/3", "1/3", 0.5], ["O", "6l", 0.4032, 0.029, 0.6935]], "relaxed_in": "r²SCAN", "starting_structure": "a calculated one from the Alexandria database"}, "values": {"refractive_index_at_long_wavelengths": 2.09, "electronic_permittivity": 4.37, "refractive_index_at_589_nm": 2.18, "refractive_index_at_589_nm_by_polarisation": {"across c": 2.19, "along c": 2.14}, "birefringence_at_long_wavelengths": 0.046, "birefringence_at_589_nm": 0.053, "abbe_number": 17, "onset_of_direct_absorption_at_1_per_μm_eV": 3.93, "onset_above_band_gap_eV": 0.32, "onset_of_direct_absorption_at_10_per_μm_eV": 4.24, "direct_absorption_at_589_nm_per_μm": 0, "efficiency_of_an_ideal_solar_cell_0.5_μm_thick_by_direct_absorption_percent": 0.2}, "ground_state": {"method": "r²SCAN", "program": "dft", "energy_above_hull_meV_per_atom": 66, "magnetic_order": "none"}, "notes_on_the_results": {"notes": ["Every transition is moved up by 1.00 eV, which makes the least direct gap 3.61 eV, as in HSE06. That is also its band gap.", "The transition across r²SCAN's least direct gap, at Γ, is weak: its Kane energy 2|p|²/m is 0.05 eV, as a mean over polarisations (0.00 across c and 0.15 along c). The first transition at that point whose mean Kane energy is 1 eV or more lies 0.86 eV higher.", "Direct absorption that is under 1 per μm, but can still matter in a thick piece, begins at the least direct gap of 3.61 eV.", "The polarisations' onsets lie close together: their spread, from where one reaches 1 per μm to where all do, is 0.06 eV.", "Up to 11 eV, the mean ε₂, smoothed by 0.1 eV, has peaks of 9.4 at 5.1 eV, 3.3 at 6.6 eV, 2.7 at 7.9 eV and 5.3 at 9.6 eV.", "Spin–orbit coupling, which is left out, narrows the least direct gap by 0.07 eV, and may move the onsets by as much."]}, "run_times": {"this_property": ["HSE06 single point with band energies (9 atoms, 81 k-points, bands at 5 k-points): 32 s on 16 vCPUs (Intel Xeon).", "r²SCAN single point with independent-particle optics (9 atoms, 150 k-points, 75-point k-mesh for the optics, 81 bands, k·p interpolation between the k-points): 22 s on 4 vCPUs (AMD EPYC).", "r²SCAN single point with independent-particle optics (9 atoms, 150 k-points, 1 k-point for the optics, 31 empty bands): 20 s on 4 vCPUs (Intel Xeon).", "Together these used 11 vCPU-minutes."]}}